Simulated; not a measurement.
{"material": "amorphous SiO₂/largely crystalline HfO₂ with an oxide layer of 75% Gd and 25% Mg", "family": "dipole layers between amorphous silica and largely crystalline hafnia", "design": {"dopant": "Gd", "codopant": "Mg", "share": 25}, "added_cations_1e14_per_cm2": {"Gd": 5.44, "Mg": 1.81}, "method": "Learned potentials made this structure. NEP89 quenched the two films, and PET-MAD relaxed them, and then, with every mass set to 25 u, melted the middle of the stack at 5000 K, held it at 3200 K for 4.5 ps, cooled it to 1400 K in 9 ps and then to 100 K, and relaxed it. r²SCAN in VASP at 420 eV (PAW, Γ point, dipole correction) then relaxed it for up to 12 steps, towards 0.12 eV/Å. Atoms tagged 0 stayed where the potentials put them, and those tagged 2 moved as one body. A threshold shift is the vacuum step of a blank, which is the same stack with a layer of HfO₂, less this stack's. The learned potential is poor for open 4f shells, so it melted Y in place of Gd, and only the DFT relaxation tells the two apart. There Gd is trivalent, with its 4f electrons held in the core, so their levels are left out of the gap. Our DFT code has no PAW file of Eu, Gd or Yb with 4f in the core, so VASP calculated these cells. The undoped ones are our DFT code's.", "check_against_measurements": {"summary": "This method missed its check against measured shifts twice. At first, against the stack with no layer, only three of La, Al, Y, Mg and Sc had the right sign, where four were asked. The blank was brought in after that, and Ti, Ta, Sr and three lanthanides were tried, the last with Y standing in for them in the melt. Differences between layers were then 0.32 V off (root mean square), where 0.25 was allowed and predicting no change gives 0.44. Against the blank, ten of the 11 shifts were too negative, and two of the three measured as positive weren't reproduced. The most negative shift was about twice the largest reported for it, and for the four new elements with negative measured shifts, differences were no better than predicting none. So the check supports a large change's direction, and not its size. Most measured doses are unknown, and two values are inferred from abstracts. The other elements, and the gap, thickness and energy, are unchecked.", "properties": {"threshold shift": {"bar": "missed, with differences between layers 0.32 V off, where 0.25 was allowed and predicting no change gives 0.44, and two of three measured positive shifts not reproduced", "least_change_taken_as_resolved": "0.75 V"}}}, "limits": "There is no silicon channel, gate metal or fixed charge, and the layer was put at the interface by hand. The potentials have no explicit long-range electrostatics. PET-MAD's energies favour large dipoles more than r²SCAN's do, so it probably exaggerates differences between layers. The slab's free faces can set its gap. The melt's height is fixed by an assumed volume for each oxide, which the added thickness mostly repeats.", "zero_of_the_shifts": "The blank only adds HfO₂ to HfO₂, which should shift nothing, yet its vacuum step lies 0.26 ± 0.05 V from that of the stack with no layer, for an unknown cause. So the zero of these shifts is unsure by about that much, and those from the blank were mostly more negative than the measured ones.", "cells": 126, "threshold_shift_V": {"mean": -0.456, "standard_error": 0.075}, "added_thickness_angstrom": {"mean": 2.349, "standard_error": 0.023}, "slab_gap_r2SCAN_plus_HSE06_opening_eV": {"mean": 4.996, "standard_error": 0.076}, "energy_per_cation_from_crystalline_oxide_eV": {"mean": -0.079, "standard_error": 0.03}, "single_cells_shifts_V": [-1.27, -0.51, -0.04, -1.29, -0.62, 1.07, -0.89, -1.17, -0.66, 0.49, -0.66, -0.86, -0.67, 0.38, 0.04, 0.86, -2.12, -1.08, 0.76, 1.66, -0.85, -0.77, -0.31, -0.4, 1.07, -0.09, -1.28, -0.39, 0.25, -2.26, 0.61, -1.42, -1.28, 0.76, -0.51, -1.48, -0.68, -1.85, -0.47, 0.24, 0.08, -0.42, -0.26, -1.19, 0.08, -0.33, -0.61, 0.0, 0.43, -0.74, -0.49, -0.49, -0.19, 1.26, -1.41, -0.04, -0.78, -0.88, -0.2, -0.29, -0.89, -0.35, -0.47, -1.4, -0.35, -1.46, -2.21, 0.44, -1.26, 0.32, 0.33, 1.09, -1.49, 0.14, -1.01, -0.03, -1.32, -0.34, -2.01, -0.14, 0.31, -2.18, -1.14, -1.63, 0.78, -0.25, -0.03, -0.72, -0.23, 0.47, 0.43, -0.6, -0.97, -2.06, -1.47, 0.1, -0.57, -1.97, -1.27, 0.48, 0.03, -0.87, -0.74, -1.4, 0.16, -1.7, -0.77, -1.55, -0.13, -0.71, 2.15, -0.82, -0.64, -0.43, 0.39, -0.45, 0.81, 0.05, 0.28, -0.82, -0.18, -1.34, 0.06, -0.03, -0.43, 0.73], "report": "Means over 126 cells, each ± its standard error. Of its oxygens, 47% also bind Si and 58% Hf. Its depths have a standard deviation of 1.9 Å.\nMg: effective coordination number 4.2, with Mg–O bonds of 2.01 Å. Of its oxygens, 52% also bind Si and 50% Hf. Its depths have a standard deviation of 2.3 Å.\nAgainst the stack with no layer, Si–O–Si bridges change by −2.8 ± 0.2 a cell, and oxygens on just one Si by +5.6 ± 0.4. Against the blank, whose HfO₂ itself opens about two bridges, they change by −0.8 ± 0.2 and +1.5 ± 0.4.\nThickness added to the stack with no layer: +2.35 ± 0.02 Å. The melt was held 2.46 Å taller, by an assumed 33.9 Å³ for each added cation with its oxygen, so this thickness mostly repeats an input.\nGap of the whole slab: 5.00 ± 0.08 eV, against 5.09 in the blank. It is r²SCAN's mean of 3.92 eV, plus the 1.07 eV that HSE06 adds in 4 of the cells.\nIn r²SCAN the highest filled state lies 93% on O, with 25% in the two unmelted outer layers. In r²SCAN the lowest empty state lies 61% on Hf, 23% on O, 8% on Gd, 7% on Si, with 64% in the two unmelted outer layers. A state's shares are of its weight inside VASP's PAW spheres, and another division would give other shares.\nEnergy to take in a cation from Gd₂O₃ (space group 206, relaxed in r²SCAN in VASP) and MgO (space group 225, relaxed in r²SCAN in VASP): −0.08 ± 0.03 eV. It includes what the fast quench leaves in the glass.\nThe learned potential is poor for open 4f shells, so it melted Y in place of Gd, and only the DFT relaxation tells the two apart. The undoped ones are our DFT code's.\nr²SCAN's root mean square force on the melted atoms was 0.30 eV/Å before it relaxed them. The largest force left in a cell has a median of 0.16 eV/Å, and is at most 1.20.", "run_times": ["melt and quench of 2 cells with the learned potential PET-MAD, 64 runs (163 atoms): 2,871 to 4,697 s each on 4 vCPUs (AMD EPYC).", "r²SCAN relaxation in VASP, 126 runs (163 atoms): 988 to 4,144 s each on 16 vCPUs (AMD EPYC, Intel Xeon).", "HSE06 single point in VASP, 4 runs (163 atoms): 1,244 to 1,640 s each on 16 vCPUs (AMD EPYC, Intel Xeon)."]}